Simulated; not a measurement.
{"formula": "BaCr10S16", "space_group": "P-1", "property": "surface energy and band edges", "of": {"face": "(0 0 1)", "terminations": ["2 S, with 2 Cr at 1.25 Å beneath it as cut", "Ba, with 2 S at 0.10 Å beneath it as cut"]}, "method": {"name": "r²SCAN on a slab", "program": "dft"}, "notes": ["The cut breaks 8.1 Ba–S (3.29 to 3.57 Å) and 6.5 Cr–S (2.35 to 2.36 Å) bonds per nm², for the two new faces together.", "The slab's two sides differ, so its energy and stress are their means, and any pair of numbers is in the order of the terminations.", "The slab is bare and stoichiometric. A learned potential (PET-OMat) chose its cut.", "The remaining notes are on the crystal's structure and ground state.", "r²SCAN can choose the wrong magnetic order, or give one to a crystal that really has none."], "caution": "Some of these results are doubtful; see the notes after them.", "values": {"mean_surface_energy_J_per_m2": null, "ionisation_energy_eV": null, "electron_affinity_eV": null}, "structure": {"cell": {"a": 6.909, "b": 9.1, "c": 9.274, "alpha": 71.96, "beta": 68.11, "gamma": 79.05}, "sites": [["Ba", "1a", 0, 0, 0], ["Cr", "1b", 0, 0, 0.5], ["Cr", "1f", 0.5, 0, 0.5], ["Cr", "2i", 0.1604, 0.3161, 0.5208], ["Cr", "2i", 0.1836, 0.5863, 0.8383], ["Cr", "2i", 0.3161, 0.4087, 0.1622], ["Cr", "2i", 0.3405, 0.6829, 0.4775], ["S", "2i", 0.0406, 0.5226, 0.6581], ["S", "2i", 0.1297, 0.8296, 0.325], ["S", "2i", 0.1585, 0.335, 0.0121], ["S", "2i", 0.2104, 0.8479, 0.6554], ["S", "2i", 0.2892, 0.1521, 0.3458], ["S", "2i", 0.338, 0.662, 0.9891], ["S", "2i", 0.3692, 0.1705, 0.675], ["S", "2i", 0.46, 0.4778, 0.3417]], "relaxed_in": "r²SCAN", "starting_structure": "a calculated one from the Materials Project", "slab": {"atoms": 81, "thickness_A": 24.9, "surface_cell": {"a": 6.91, "b": 9.1, "gamma": 79.0}}}, "ground_state": {"method": "r²SCAN", "program": "dft", "energy_above_hull_meV_per_atom": 0, "magnetic_order": "ferrimagnetic"}, "notes_on_the_results": {"notes": ["As cut, the slab has an electric field inside, from a polar cut or from charge that passes between its sides, and it wasn't relaxed. Another termination of this face needn't have one. Such a field tilts a slab's levels, and makes its energy depend on its thickness. So its figures are unreliable, and none is given as a value.", "The remaining notes are on the crystal's structure and ground state.", "Its opposed Cr moments are equal, as in an antiferromagnet, and it counts as ferrimagnetic only because no symmetry relates their sites.", "In its magnetic order, a distortion shifts atoms by up to 0.06 Å, which is averaged out in the structure that is given.", "Without a U, the gap in r²SCAN of a compound with moments on an open d shell can be several times too narrow."], "on_the_method": {"known_error": "None applies, since it gives no value."}}, "run_times": {"this_property": ["The learned potential PET-OMat, first guess at the structure, which DFT may not use (27 atoms): 10 s on 4 vCPUs (AMD EPYC).", "The learned potential PET-OMat, screening and relaxations of candidate slabs, 7 runs: from 10 s (at most 96 atoms) to 3.3 min (at most 200 atoms, 1 face) on 16 vCPUs, summing to 12 min.", "r²SCAN single point, 26 runs (spin-polarised): from 20 s (27 atoms, 3×3×3 k-mesh) to 13 min (27 atoms, 480 k-points) on 16 vCPUs, summing to 91 min.", "r²SCAN single point, 2 runs (243 atoms, 3 k-points, spin-polarised, cell with vacuum): 7.2 to 7.3 min each on 32 vCPUs (AMD EPYC).", "r²SCAN single point, out of memory, 2 runs (243 atoms, 16 k-points, spin-polarised, cell with vacuum): 24 to 25 s each on 16 vCPUs (AMD EPYC).", "r²SCAN relaxation in a fixed cell, 2 runs (spin-polarised, cell with vacuum, 5 steps): 62 s (54 atoms, 6 k-points) and 3.2 min (81 atoms, 12 k-points) on 16 vCPUs (AMD EPYC).", "r²SCAN single point with band energies, 2 runs (spin-polarised): 18 s (27 atoms, 18 k-points, bands at 1 k-point) and 4.9 min (81 atoms, 20 k-points, bands at 17 k-points, cell with vacuum) on 16 vCPUs (AMD EPYC).", "HSE06 single point with band energies (27 atoms, 18 k-points, bands at 5 k-points, spin-polarised): 71 s on 32 vCPUs (AMD EPYC).", "HSE06 single point (54 atoms, 6 k-points, spin-polarised, cell with vacuum): 7.2 min on 16 vCPUs (AMD EPYC).", "Together these used 40 vCPU-hours.", "These runs were for 9 cuts of its faces together."]}}